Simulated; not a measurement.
{"material": "amorphous SiO₂/largely crystalline HfO₂ with an oxide layer of 75% Ho and 25% Ce", "family": "dipole layers between amorphous silica and largely crystalline hafnia", "design": {"dopant": "Ho", "codopant": "Ce", "share": 25}, "added_cations_1e14_per_cm2": {"Ce": 1.81, "Ho": 5.44}, "method": "Learned potentials made this structure. NEP89 quenched the two films, and PET-MAD relaxed them, and then, with every mass set to 25 u, melted the middle of the stack at 5000 K, held it at 3200 K for 4.5 ps, cooled it to 1400 K in 9 ps and then to 100 K, and relaxed it. r²SCAN in our DFT code at 500 eV (PAW, Γ point, dipole correction) then relaxed it for up to 12 steps, towards 0.12 eV/Å. Atoms tagged 0 stayed where the potentials put them, and those tagged 2 moved as one body. The undoped stacks' and crystalline oxides' values were calculated beforehand in our DFT code, with the same PAW files. A threshold shift is the vacuum step of a blank, which is the same stack with a layer of HfO₂, less this stack's. The learned potential is poor for open 4f shells, so it melted Y in place of Ho, and only the DFT relaxation tells the two apart. There Ho is trivalent, with its 4f electrons held in the core, so their levels are left out of the gap.", "check_against_measurements": "This method missed its check: for six elements, differences between mean shifts were 0.32 V off, where 0.25 was allowed and predicting no change gives 0.44. That supports a large change's direction, and not its size. The other quantities are unchecked. No measured shift was compared for Ce. No measured shift was compared for Ho.", "limits": "There is no silicon channel, gate metal or fixed charge, and the layer was put at the interface by hand. The potentials have no explicit long-range electrostatics. PET-MAD's energies favour large dipoles more than r²SCAN's do, so it probably exaggerates differences between layers. The slab's free faces can set its gap. The melt's height is fixed by an assumed volume for each oxide, which the added thickness mostly repeats.", "note": "This is one small glass. Its step scatters from glass to glass by 0.6 to 1.2 V, depending on the layer, so only the mean of many is a prediction. A state's shares are as our DFT code divides it among the atoms, and another division would give other shares.", "caution": "Some of these results are doubtful; see the notes after them.", "zero_of_the_shifts": "The blank only adds HfO₂ to HfO₂, which should shift nothing, yet its vacuum step lies 0.26 ± 0.05 V from that of the stack with no layer, for an unknown cause. So the zero of these shifts is unsure by about that much, and those from the blank were mostly more negative than the measured ones.", "threshold_shift_of_all_cells_V": {"mean": -0.411, "standard_error": 0.067, "cells": 126, "mean_from_the_stack_with_no_layer": -0.133}, "r2SCAN": {"vacuum_step_hafnia_less_silica_eV": -1.531, "slab_gap_eV": 1.286, "highest_filled_state_shares": {"O": 0.8, "Si": 0.01, "Hf": 0.01, "Ho": 0.01, "Ce": 0.17}, "lowest_empty_state_shares": {"O": 0.04, "Si": 0.0, "Hf": 0.0, "Ho": 0.0, "Ce": 0.96}, "threshold_shift_V": 0.525, "largest_force_left_eV_per_angstrom": 0.114, "dopants": {"Ce": {"effective_coordination_number": 3.86, "oxygen_bond_angstrom": 2.159, "share_of_its_oxygens_on_Si": 0.44, "share_of_its_oxygens_on_Hf": 0.44}, "Ho": {"effective_coordination_number": 5.82, "oxygen_bond_angstrom": 2.257, "share_of_its_oxygens_on_Si": 0.32, "share_of_its_oxygens_on_Hf": 0.71}}, "Si_O_Si_bridges": 41, "oxygens_on_one_Si": 14, "O_O_bonds": 0}, "structure_from_the_learned_potentials": {"cell_angstrom": [10.5, 10.5, 29.0], "elements": "O Si O Si O O O O O O Si O Si O O O O Si O Si O O O Si O O Si O O O O Si Si Si O O Si O Si O O O O O O O Si Si Si O Si O Si Si O Si O O O O Si O Si Si O O O O O O Si O O Hf O O Hf Hf Hf Hf O Hf O O Hf O Hf Hf Hf Hf O Hf O O O Hf O O Hf Hf O O O O O O O O O O O Hf Hf O O O O O Hf O Hf Hf O Hf Hf O O O Hf O O O O O O O Hf O O O O O O O O O O O Ho Ho O O O O O Ce Ho Ce O O O Ho Ho Ho O", "tags": "011100111010010010100100011001100000111000110001110100000111101111111011211212222112122221111221122112222122121211212221211211122221121111121211111111111111111111111", "positions_angstrom": [[3.092, 1.121, 7.482], [2.214, 9.895, 11.015], [5.293, 6.158, 9.679], [6.978, 9.094, 11.015], [2.183, 6.984, 5.691], [3.866, 6.94, 7.731], [1.826, 2.408, 9.333], [10.329, 6.864, 10.598], [6.558, 8.778, 16.203], [9.058, 6.115, 8.4], [6.289, 5.216, 15.403], [5.565, 9.463, 7.324], [1.804, 0.98, 8.447], [0.478, 4.608, 9.226], [3.583, 2.873, 5.668], [0.832, 9.074, 6.329], [8.786, 3.799, 10.664], [8.568, 6.41, 6.89], [2.128, 10.268, 9.451], [7.041, 9.083, 7.885], [3.903, 4.361, 7.965], [2.916, 8.45, 11.199], [1.005, 6.893, 8.002], [4.42, 4.039, 6.451], [9.868, 6.897, 6.0], [6.501, 4.88, 11.64], [4.763, 0.47, 12.445], [9.535, 0.22, 5.321], [8.294, 2.97, 7.95], [2.913, 6.061, 17.749], [6.665, 7.563, 11.645], [8.001, 0.454, 5.854], [0.483, 0.132, 6.056], [3.167, 1.306, 5.877], [6.786, 10.088, 5.116], [8.024, 4.979, 6.267], [1.719, 3.928, 10.038], [5.202, 2.007, 12.557], [7.394, 3.514, 11.556], [7.524, 7.674, 7.131], [7.779, 2.079, 5.675], [0.487, 0.898, 7.503], [6.987, 8.919, 9.448], [8.493, 9.601, 11.418], [7.997, 10.326, 7.383], [5.934, 3.531, 6.657], [3.774, 6.914, 6.087], [8.413, 2.589, 9.576], [3.471, 6.436, 16.192], [7.292, 6.142, 14.504], [7.532, 3.424, 6.599], [1.555, 3.835, 11.617], [3.947, 5.738, 8.838], [5.308, 9.598, 5.726], [4.627, 8.132, 5.375], [0.841, 7.464, 6.478], [4.285, 0.281, 5.309], [9.333, 1.241, 10.0], [5.184, 0.083, 14.01], [0.58, 9.893, 11.404], [9.663, 0.321, 11.335], [4.343, 5.45, 5.623], [0.008, 6.154, 9.13], [5.685, 6.199, 11.242], [6.946, 2.406, 10.364], [1.799, 7.068, 12.972], [5.792, 10.031, 11.552], [2.828, 5.221, 9.897], [5.686, 3.863, 14.831], [1.712, 0.873, 5.244], [3.287, 7.582, 12.557], [5.062, 6.253, 15.775], [3.703, 3.109, 21.877], [9.183, 6.272, 15.983], [2.426, 4.777, 20.158], [8.903, 8.356, 23.832], [1.133, 1.137, 18.064], [10.2, 3.104, 23.46], [2.289, 8.357, 22.359], [4.952, 3.105, 23.462], [6.424, 10.105, 22.07], [6.614, 8.398, 18.419], [2.642, 5.531, 15.215], [8.952, 6.604, 21.874], [9.057, 10.283, 19.752], [8.903, 1.358, 23.832], [10.2, 6.604, 23.46], [10.201, 10.104, 23.461], [7.537, 1.355, 22.356], [1.248, 4.884, 18.367], [8.113, 8.387, 20.111], [3.704, 3.079, 19.684], [3.218, 8.048, 16.328], [8.952, 10.104, 21.875], [3.654, 8.358, 23.835], [6.207, 2.018, 14.355], [5.003, 1.405, 19.769], [3.654, 4.862, 23.836], [2.288, 4.858, 22.36], [6.374, 4.682, 18.544], [8.341, 7.0, 17.965], [0.844, 4.855, 23.882], [3.654, 1.358, 23.834], [8.903, 4.856, 23.833], [1.175, 6.607, 22.071], [7.856, 10.268, 18.112], [8.954, 3.105, 21.874], [6.097, 8.354, 23.88], [7.621, 2.942, 18.282], [6.425, 3.104, 22.071], [0.135, 9.795, 18.65], [4.951, 10.104, 23.461], [8.885, 3.045, 19.81], [2.056, 3.002, 18.166], [6.096, 1.355, 23.883], [4.158, 8.318, 13.682], [1.174, 3.105, 22.073], [1.175, 10.107, 22.072], [7.538, 4.855, 22.356], [7.762, 1.306, 20.294], [2.287, 1.356, 22.36], [9.198, 6.502, 19.688], [0.523, 6.806, 19.031], [7.537, 8.356, 22.357], [3.874, 10.096, 19.714], [5.733, 6.59, 18.32], [5.294, 8.534, 19.992], [3.703, 10.106, 21.876], [4.951, 6.604, 23.46], [6.424, 6.604, 22.069], [3.703, 6.608, 21.876], [7.746, 4.934, 20.131], [5.037, 3.232, 18.033], [0.845, 8.355, 23.884], [5.024, 4.66, 20.053], [2.498, 1.273, 20.177], [6.182, 1.453, 18.126], [5.245, 10.007, 18.08], [2.692, 10.364, 17.776], [0.845, 1.354, 23.884], [7.317, 4.964, 16.636], [6.096, 4.854, 23.882], [0.024, 0.921, 16.385], [2.605, 8.478, 19.992], [10.196, 1.612, 19.44], [9.762, 1.12, 12.699], [10.035, 5.875, 14.046], [4.327, 6.352, 12.115], [1.588, 4.867, 13.507], [1.468, 8.306, 17.798], [0.958, 3.03, 14.481], [7.958, 1.103, 15.035], [8.632, 8.516, 14.051], [3.21, 0.333, 11.931], [7.677, 2.99, 13.067], [9.698, 2.302, 14.499], [6.367, 8.063, 14.168], [10.009, 7.554, 12.649], [10.222, 7.974, 16.285], [10.169, 4.558, 19.597], [10.394, 5.017, 16.83], [4.031, 6.64, 19.747], [4.404, 9.918, 16.061], [8.864, 9.78, 16.084], [5.534, 1.358, 16.234]]}, "structure_after_r2SCAN": {"cell_angstrom": [10.5, 10.5, 29.0], "elements": "O Si O Si O O O O O O Si O Si O O O O Si O Si O O O Si O O Si O O O O Si Si Si O O Si O Si O O O O O O O Si Si Si O Si O Si Si O Si O O O O Si O Si Si O O O O O O Si O O Hf O O Hf Hf Hf Hf O Hf O O Hf O Hf Hf Hf Hf O Hf O O O Hf O O Hf Hf O O O O O O O O O O O Hf Hf O O O O O Hf O Hf Hf O Hf Hf O O O Hf O O O O O O O Hf O O O O O O O O O O O Ho Ho O O O O O Ce Ho Ce O O O Ho Ho Ho O", "tags": "011100111010010010100100011001100000111000110001110100000111101111111011211212222112122221111221122112222122121211212221211211122221121111121211111111111111111111111", "positions_angstrom": [[3.092, 1.121, 7.482], [2.062, 9.769, 10.896], [5.276, 6.179, 9.664], [6.937, 8.989, 10.961], [2.183, 6.984, 5.691], [3.866, 6.94, 7.731], [1.829, 2.395, 9.304], [10.256, 6.895, 10.558], [5.954, 8.573, 15.898], [9.058, 6.115, 8.4], [5.794, 5.07, 15.096], [5.565, 9.463, 7.324], [1.804, 0.98, 8.447], [0.481, 4.616, 9.234], [3.583, 2.873, 5.668], [0.832, 9.074, 6.329], [8.714, 3.737, 10.694], [8.568, 6.41, 6.89], [2.028, 10.179, 9.352], [7.041, 9.083, 7.885], [3.903, 4.361, 7.965], [2.709, 8.3, 11.072], [1.005, 6.893, 8.002], [4.42, 4.039, 6.451], [9.868, 6.897, 6.0], [6.372, 4.787, 11.573], [4.628, 0.313, 12.212], [9.535, 0.22, 5.321], [8.294, 2.97, 7.95], [2.337, 5.848, 17.434], [6.701, 7.455, 11.574], [8.001, 0.454, 5.854], [0.483, 0.132, 6.056], [3.167, 1.306, 5.877], [6.786, 10.088, 5.116], [8.024, 4.979, 6.267], [1.737, 3.908, 9.998], [5.074, 1.837, 12.301], [7.274, 3.432, 11.51], [7.524, 7.674, 7.131], [7.779, 2.079, 5.675], [0.487, 0.898, 7.503], [7.035, 8.802, 9.413], [8.406, 9.556, 11.388], [7.997, 10.326, 7.383], [5.934, 3.531, 6.657], [3.774, 6.914, 6.087], [8.371, 2.558, 9.559], [2.978, 6.256, 15.914], [6.835, 6.004, 14.243], [7.532, 3.424, 6.599], [1.575, 3.724, 11.555], [3.947, 5.738, 8.838], [5.308, 9.598, 5.726], [4.627, 8.132, 5.375], [0.841, 7.464, 6.478], [4.285, 0.281, 5.309], [9.281, 1.207, 9.962], [5.036, -0.135, 13.744], [0.46, 9.846, 11.336], [9.56, 0.293, 11.302], [4.343, 5.45, 5.623], [0.004, 6.158, 9.114], [5.654, 6.159, 11.218], [6.88, 2.353, 10.279], [1.561, 6.887, 12.816], [5.628, 9.823, 11.347], [2.837, 5.217, 9.905], [5.235, 3.704, 14.522], [1.712, 0.873, 5.244], [3.024, 7.479, 12.463], [4.56, 6.102, 15.441], [2.97, 2.868, 21.452], [8.626, 6.166, 15.616], [1.724, 4.548, 19.749], [8.171, 8.115, 23.406], [0.581, 0.896, 17.872], [9.468, 2.863, 23.034], [1.556, 8.116, 21.934], [4.22, 2.864, 23.036], [5.691, 9.864, 21.644], [5.974, 8.171, 18.027], [2.188, 5.288, 14.973], [8.22, 6.363, 21.449], [8.393, 10.047, 19.365], [8.17, 1.117, 23.406], [9.467, 6.363, 23.034], [9.469, 9.863, 23.035], [6.805, 1.114, 21.931], [0.619, 4.672, 17.928], [7.42, 8.136, 19.706], [3.032, 2.87, 19.287], [2.696, 7.85, 16.082], [8.22, 9.863, 21.449], [2.922, 8.117, 23.41], [5.875, 1.853, 14.183], [4.279, 1.159, 19.422], [2.921, 4.62, 23.41], [1.555, 4.617, 21.935], [5.7, 4.414, 18.162], [7.802, 6.919, 17.51], [0.112, 4.614, 23.457], [2.921, 1.117, 23.409], [8.171, 4.616, 23.407], [0.442, 6.366, 21.646], [7.217, 10.054, 17.741], [8.221, 2.864, 21.448], [5.364, 8.113, 23.454], [6.973, 2.701, 17.863], [5.693, 2.863, 21.646], [-0.551, 9.521, 18.253], [4.219, 9.863, 23.036], [8.218, 2.81, 19.396], [1.416, 2.784, 17.781], [5.363, 1.114, 23.457], [3.66, 8.346, 13.65], [0.442, 2.864, 21.647], [0.442, 9.866, 21.646], [6.806, 4.614, 21.931], [7.031, 1.07, 19.852], [1.554, 1.115, 21.935], [8.545, 6.273, 19.259], [-0.126, 6.558, 18.625], [6.805, 8.114, 21.931], [3.229, 9.829, 19.317], [5.137, 6.349, 17.977], [4.614, 8.289, 19.604], [2.97, 9.865, 21.451], [4.218, 6.363, 23.035], [5.691, 6.364, 21.644], [2.971, 6.367, 21.45], [7.08, 4.698, 19.708], [4.371, 2.973, 17.679], [0.113, 8.114, 23.458], [4.343, 4.43, 19.681], [1.752, 1.025, 19.757], [5.549, 1.189, 17.834], [4.626, 9.78, 17.715], [2.082, 10.102, 17.469], [0.113, 1.113, 23.458], [6.772, 4.808, 16.362], [5.363, 4.613, 23.456], [-0.491, 0.711, 16.145], [1.921, 8.221, 19.608], [9.517, 1.348, 19.124], [9.57, 1.029, 12.687], [9.591, 5.839, 13.668], [4.364, 6.482, 12.167], [1.08, 4.713, 13.326], [0.907, 8.085, 17.475], [0.593, 2.904, 14.363], [7.549, 0.938, 14.917], [8.164, 8.391, 13.909], [3.066, 0.205, 11.771], [7.459, 2.901, 13.027], [9.323, 2.206, 14.522], [5.917, 7.941, 13.884], [9.791, 7.596, 12.573], [9.811, 7.778, 15.896], [9.472, 4.31, 19.053], [9.79, 4.785, 16.338], [3.405, 6.41, 19.373], [3.898, 9.692, 15.644], [8.408, 9.608, 15.878], [4.974, 1.154, 15.92]]}, "notes_on_the_results": {"known_limit": "Where our DFT code holds a lanthanide's 4f shell in the core, it uses pslibrary's PAW files with an added f projector. That projector was set by agreement with VASP, so a repeat in VASP isn't wholly independent. "}, "run_times": ["melt and quench of 2 cells with the learned potential PET-MAD, 64 runs (165 atoms): 2,097 to 5,542 s each on 4 vCPUs (AMD EPYC, Intel Xeon).", "r²SCAN relaxation in our DFT code, 128 runs (165 atoms): 341 to 6,477 s each on 16 vCPUs (AMD EPYC, Intel Xeon).", "HSE06 single point in our DFT code, 4 runs (165 atoms): 601 to 777 s each on 16 vCPUs (AMD EPYC)."]}